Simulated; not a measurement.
{"material": "amorphous La₀.₈Mg₀.₂O₁.₀₂N₀.₂₅ on GaN", "family": "amorphous insulators on GaN and silicon carbide", "design": {"channel": "GaN", "host": "La", "guest": "Mg", "share": 0.2, "nitrogen": 0.2}, "what": "one periodic stack of amorphous La₀.₈Mg₀.₂O₁.₀₂N₀.₂₅ and GaN(0001), with two interfaces", "formula": "Ga120La36Mg9H18N134O51", "method": "Quenched from the melt with the learned potential PET-MAD, and partly relaxed in r²SCAN with the channel's inner planes held. The barriers use this stack's line-up, HSE06 edges for the channel, and dielectric-dependent PBE0 edges for the vibrating glass. The channel is two mirrored halves, whose backs are capped with hydrogen and face each other across a gap.", "check_against_measurements": {"summary": "Barriers for holes were compared with 18 photoemission values from three groups, mostly of simple oxides on GaN. A change of insulator within one group's values was 0.63 eV off, against 1.03 eV for predicting no change, but among the metal oxides alone it was hardly better than predicting no change. Barriers for electrons failed the same check (1.6 eV off, no better than no change), and oxynitrides, the interface's own dipole and the other properties are unchecked.", "properties": {"barrier for holes": {"bar": "missed, with an error in a change of 0.63 eV, where 0.5 was allowed and predicting no change gives 1.03", "least_change_taken_as_resolved": "0.65 eV"}}, "failed": {"barrier for electrons": "an error in a change of 1.63 eV, against a bar of 0.50 and 1.60 for predicting no change"}}, "known_limit": "Against 12 measured cases on GaN and SiC, ten of this method's conduction edges were within about 0.8 eV, as often high as low. MgO's was about 3 eV too low, and that of an oxide of Al and Ti 1.5 eV too high. So a change in the barrier for electrons between insulators was no better than predicting none.", "caveats": ["By our own rule, a cell is partly crystallised if its cations' strongest Bragg peak is over half a perfect crystal's. Glassy ones have 0.15 to 0.4 of it, and some lie between.", "The hybrid's gaps of these glasses can miss those of real films by about 2 eV either way. Silica's is 9.9 eV against a measured 8.9 (Afanas'ev and Stesmans, 2000), and MgO's barriers on GaN are 2.3 eV for holes and 0.1 for electrons, against a measured 1.2 and 2.8 (Supardan and colleagues, 2019)."], "against_photoemission": "This very pair wasn't compared. In the check's La₂O₃ on GaN, the barrier for holes is 0.97 eV below one group's measured value. Nitrogen moves the valence edge, and this design may miss by another amount.", "quench_ps": 13.8, "partly_crystallised": false, "strongest_bragg_peak_of_the_cations": 0.389, "barriers_ev": {"electrons": 1.2, "holes": -0.903}, "r2scan_gap_at_one_k_point_ev": 1.046, "largest_force_left_ev_angstrom": 0.741, "structure_from_learned_potential": {"lattice_angstrom": [[9.567, 5.524, 0.0], [-9.567, 5.524, 0.0], [0.0, 0.0, 49.179]], "sites_fractional": [["Ga", 0.0013, 0.4968, 0.5626], ["Ga", 0.1667, 0.8317, 0.5731], ["Ga", 0.995, 0.9994, 0.5747], ["Ga", 0.1684, 0.331, 0.5709], ["Ga", 0.3255, 0.6534, 0.5748], ["Ga", 0.3312, 0.1671, 0.5706], ["Ga", 0.5045, 0.5035, 0.5728], ["Ga", 0.6624, 0.8397, 0.5722], ["Ga", 0.4932, 0.995, 0.5616], ["Ga", 0.6641, 0.3316, 0.5614], ["Ga", 0.8374, 0.664, 0.5705], ["Ga", 0.828, 0.1697, 0.5721], ["N", 0.1664, 0.6661, 0.5579], ["N", 0.3275, 0.9983, 0.5569], ["N", 0.1629, 0.1621, 0.558], ["N", 0.3359, 0.4973, 0.558], ["N", 0.4907, 0.8264, 0.5577], ["N", 0.4994, 0.3354, 0.5569], ["N", 0.6703, 0.6717, 0.5592], ["N", 0.8304, 0.0043, 0.5586], ["N", 0.6617, 0.163, 0.5559], ["N", 0.8333, 0.4962, 0.5556], ["N", 0.0021, 0.8345, 0.5588], ["N", 0.9994, 0.3292, 0.5569], ["Ga", 0.17, 0.6697, 0.5175], ["Ga", 0.3298, 0.9997, 0.5167], ["Ga", 0.1647, 0.1652, 0.5184], ["Ga", 0.3337, 0.4998, 0.5185], ["Ga", 0.4992, 0.8291, 0.5173], ["Ga", 0.4967, 0.334, 0.5167], ["Ga", 0.6667, 0.6674, 0.5187], ["Ga", 0.8338, 0.9999, 0.5188], ["Ga", 0.6683, 0.1657, 0.5154], ["Ga", 0.8343, 0.5023, 0.5153], ["Ga", 0.0009, 0.835, 0.5188], ["Ga", 0.0006, 0.3306, 0.5168], ["N", 0.0, 0.5, 0.5047], ["N", 0.1667, 0.8333, 0.5047], ["N", 0.0, 0.0, 0.5047], ["N", 0.1667, 0.3333, 0.5047], ["N", 0.3333, 0.6667, 0.5047], ["N", 0.3333, 0.1667, 0.5047], ["N", 0.5, 0.5, 0.5047], ["N", 0.6667, 0.8333, 0.5047], ["N", 0.5, 0.0, 0.5047], ["N", 0.6667, 0.3333, 0.5047], ["N", 0.8333, 0.6667, 0.5047], ["N", 0.8333, 0.1667, 0.5047], ["Ga", 0.0, 0.5, 0.4649], ["Ga", 0.1667, 0.8333, 0.4649], ["Ga", 0.0, 0.0, 0.4649], ["Ga", 0.1667, 0.3333, 0.4649], ["Ga", 0.3333, 0.6667, 0.4649], ["Ga", 0.3333, 0.1667, 0.4649], ["Ga", 0.5, 0.5, 0.4649], ["Ga", 0.6667, 0.8333, 0.4649], ["Ga", 0.5, 0.0, 0.4649], ["Ga", 0.6667, 0.3333, 0.4649], ["Ga", 0.8333, 0.6667, 0.4649], ["Ga", 0.8333, 0.1667, 0.4649], ["N", 0.1667, 0.6667, 0.4519], ["N", 0.3333, 1.0, 0.4519], ["N", 0.1667, 0.1667, 0.4519], ["N", 0.3333, 0.5, 0.4519], ["N", 0.5, 0.8333, 0.4519], ["N", 0.5, 0.3333, 0.4519], ["N", 0.6667, 0.6667, 0.4519], ["N", 0.8333, 1.0, 0.4519], ["N", 0.6667, 0.1667, 0.4519], ["N", 0.8333, 0.5, 0.4519], ["N", 0.0, 0.8333, 0.4519], ["N", 1.0, 0.3333, 0.4519], ["Ga", 0.1667, 0.6667, 0.4121], ["Ga", 0.3333, 1.0, 0.4121], ["Ga", 0.1667, 0.1667, 0.4121], ["Ga", 0.3333, 0.5, 0.4121], ["Ga", 0.5, 0.8333, 0.4121], ["Ga", 0.5, 0.3333, 0.4121], ["Ga", 0.6667, 0.6667, 0.4121], ["Ga", 0.8333, 1.0, 0.4121], ["Ga", 0.6667, 0.1667, 0.4121], ["Ga", 0.8333, 0.5, 0.4121], ["Ga", 0.0, 0.8333, 0.4121], ["Ga", 1.0, 0.3333, 0.4121], ["N", 0.0, 0.5, 0.3991], ["N", 0.1667, 0.8333, 0.3991], ["N", 0.0, 0.0, 0.3991], ["N", 0.1667, 0.3333, 0.3991], ["N", 0.3333, 0.6667, 0.3991], ["N", 0.3333, 0.1667, 0.3991], ["N", 0.5, 0.5, 0.3991], ["N", 0.6667, 0.8333, 0.3991], ["N", 0.5, 0.0, 0.3991], ["N", 0.6667, 0.3333, 0.3991], ["N", 0.8333, 0.6667, 0.3991], ["N", 0.8333, 0.1667, 0.3991], ["Ga", 0.0, 0.5, 0.3593], ["Ga", 0.1667, 0.8333, 0.3593], ["Ga", 0.0, 0.0, 0.3593], ["Ga", 0.1667, 0.3333, 0.3593], ["Ga", 0.3333, 0.6667, 0.3593], ["Ga", 0.3333, 0.1667, 0.3593], ["Ga", 0.5, 0.5, 0.3593], ["Ga", 0.6667, 0.8333, 0.3593], ["Ga", 0.5, 0.0, 0.3593], ["Ga", 0.6667, 0.3333, 0.3593], ["Ga", 0.8333, 0.6667, 0.3593], ["Ga", 0.8333, 0.1667, 0.3593], ["N", 0.1667, 0.6667, 0.3463], ["N", 0.3333, 1.0, 0.3463], ["N", 0.1667, 0.1667, 0.3463], ["N", 0.3333, 0.5, 0.3463], ["N", 0.5, 0.8333, 0.3463], ["N", 0.5, 0.3333, 0.3463], ["N", 0.6667, 0.6667, 0.3463], ["N", 0.8333, 1.0, 0.3463], ["N", 0.6667, 0.1667, 0.3463], ["N", 0.8333, 0.5, 0.3463], ["N", 0.0, 0.8333, 0.3463], ["N", 1.0, 0.3333, 0.3463], ["H", 0.3333, 1.0, 0.3255], ["H", 0.1667, 0.1667, 0.3255], ["H", 0.3333, 0.5, 0.3255], ["H", 0.5, 0.8333, 0.3255], ["H", 0.6667, 0.6667, 0.3255], ["H", 0.6667, 0.1667, 0.3255], ["H", 0.8333, 0.5, 0.3255], ["H", 0.0, 0.8333, 0.3255], ["H", 1.0, 0.3333, 0.3255], ["Ga", 0.0006, 0.5205, 0.0015], ["Ga", 0.1489, 0.8137, 0.9997], ["Ga", 0.0009, 0.0018, 0.998], ["Ga", 0.1677, 0.3419, 0.0063], ["Ga", 0.3324, 0.6604, 0.9956], ["Ga", 0.3337, 0.1635, 0.0069], ["Ga", 0.5066, 0.4988, 0.0022], ["Ga", 0.6729, 0.8338, 0.9982], ["Ga", 0.5039, 0.996, 0.9953], ["Ga", 0.6675, 0.3305, 0.0004], ["Ga", 0.8554, 0.6704, 0.002], ["Ga", 0.843, 0.1773, 0.996], ["N", 0.1772, 0.669, 0.0145], ["N", 0.3284, 0.9911, 0.0094], ["N", 0.1676, 0.1708, 0.0122], ["N", 0.3403, 0.5018, 0.0139], ["N", 0.5005, 0.8288, 0.0105], ["N", 0.5004, 0.3282, 0.0146], ["N", 0.6783, 0.6678, 0.0121], ["N", 0.8379, 0.0069, 0.0117], ["N", 0.6676, 0.1621, 0.0115], ["N", 0.8278, 0.4944, 0.0158], ["N", 0.0055, 0.8452, 0.0151], ["N", 0.0026, 0.3462, 0.0128], ["Ga", 0.1688, 0.6666, 0.0533], ["Ga", 0.3333, 0.9957, 0.0524], ["Ga", 0.1646, 0.1654, 0.0539], ["Ga", 0.3355, 0.5029, 0.0536], ["Ga", 0.4998, 0.8323, 0.051], ["Ga", 0.5023, 0.3344, 0.0542], ["Ga", 0.6695, 0.6685, 0.0524], ["Ga", 0.8334, 0.001, 0.0516], ["Ga", 0.6669, 0.1652, 0.0515], ["Ga", 0.8324, 0.4991, 0.0542], ["Ga", 0.0008, 0.8351, 0.0538], ["Ga", 0.9973, 0.3343, 0.0532], ["N", 0.0, 0.5, 0.0658], ["N", 0.1667, 0.8333, 0.0658], ["N", 0.0, 0.0, 0.0658], ["N", 0.1667, 0.3333, 0.0658], ["N", 0.3333, 0.6667, 0.0658], ["N", 0.3333, 0.1667, 0.0658], ["N", 0.5, 0.5, 0.0658], ["N", 0.6667, 0.8333, 0.0658], ["N", 0.5, 0.0, 0.0658], ["N", 0.6667, 0.3333, 0.0658], ["N", 0.8333, 0.6667, 0.0658], ["N", 0.8333, 0.1667, 0.0658], ["Ga", 0.0, 0.5, 0.1056], ["Ga", 0.1667, 0.8333, 0.1056], ["Ga", 0.0, 0.0, 0.1056], ["Ga", 0.1667, 0.3333, 0.1056], ["Ga", 0.3333, 0.6667, 0.1056], ["Ga", 0.3333, 0.1667, 0.1056], ["Ga", 0.5, 0.5, 0.1056], ["Ga", 0.6667, 0.8333, 0.1056], ["Ga", 0.5, 0.0, 0.1056], ["Ga", 0.6667, 0.3333, 0.1056], ["Ga", 0.8333, 0.6667, 0.1056], ["Ga", 0.8333, 0.1667, 0.1056], ["N", 0.1667, 0.6667, 0.1186], ["N", 0.3333, 1.0, 0.1186], ["N", 0.1667, 0.1667, 0.1186], ["N", 0.3333, 0.5, 0.1186], ["N", 0.5, 0.8333, 0.1186], ["N", 0.5, 0.3333, 0.1186], ["N", 0.6667, 0.6667, 0.1186], ["N", 0.8333, 1.0, 0.1186], ["N", 0.6667, 0.1667, 0.1186], ["N", 0.8333, 0.5, 0.1186], ["N", 0.0, 0.8333, 0.1186], ["N", 1.0, 0.3333, 0.1186], ["Ga", 0.1667, 0.6667, 0.1584], ["Ga", 0.3333, 1.0, 0.1584], ["Ga", 0.1667, 0.1667, 0.1584], ["Ga", 0.3333, 0.5, 0.1584], ["Ga", 0.5, 0.8333, 0.1584], ["Ga", 0.5, 0.3333, 0.1584], ["Ga", 0.6667, 0.6667, 0.1584], ["Ga", 0.8333, 1.0, 0.1584], ["Ga", 0.6667, 0.1667, 0.1584], ["Ga", 0.8333, 0.5, 0.1584], ["Ga", 0.0, 0.8333, 0.1584], ["Ga", 1.0, 0.3333, 0.1584], ["N", 0.0, 0.5, 0.1714], ["N", 0.1667, 0.8333, 0.1714], ["N", 0.0, 0.0, 0.1714], ["N", 0.1667, 0.3333, 0.1714], ["N", 0.3333, 0.6667, 0.1714], ["N", 0.3333, 0.1667, 0.1714], ["N", 0.5, 0.5, 0.1714], ["N", 0.6667, 0.8333, 0.1714], ["N", 0.5, 0.0, 0.1714], ["N", 0.6667, 0.3333, 0.1714], ["N", 0.8333, 0.6667, 0.1714], ["N", 0.8333, 0.1667, 0.1714], ["Ga", 0.0, 0.5, 0.2112], ["Ga", 0.1667, 0.8333, 0.2112], ["Ga", 0.0, 0.0, 0.2112], ["Ga", 0.1667, 0.3333, 0.2112], ["Ga", 0.3333, 0.6667, 0.2112], ["Ga", 0.3333, 0.1667, 0.2112], ["Ga", 0.5, 0.5, 0.2112], ["Ga", 0.6667, 0.8333, 0.2112], ["Ga", 0.5, 0.0, 0.2112], ["Ga", 0.6667, 0.3333, 0.2112], ["Ga", 0.8333, 0.6667, 0.2112], ["Ga", 0.8333, 0.1667, 0.2112], ["N", 0.1667, 0.6667, 0.2243], ["N", 0.3333, 1.0, 0.2243], ["N", 0.1667, 0.1667, 0.2243], ["N", 0.3333, 0.5, 0.2243], ["N", 0.5, 0.8333, 0.2243], ["N", 0.5, 0.3333, 0.2243], ["N", 0.6667, 0.6667, 0.2243], ["N", 0.8333, 1.0, 0.2243], ["N", 0.6667, 0.1667, 0.2243], ["N", 0.8333, 0.5, 0.2243], ["N", 0.0, 0.8333, 0.2243], ["N", 1.0, 0.3333, 0.2243], ["H", 0.3333, 1.0, 0.245], ["H", 0.1667, 0.1667, 0.245], ["H", 0.3333, 0.5, 0.245], ["H", 0.5, 0.8333, 0.245], ["H", 0.6667, 0.6667, 0.245], ["H", 0.6667, 0.1667, 0.245], ["H", 0.8333, 0.5, 0.245], ["H", 0.0, 0.8333, 0.245], ["H", 1.0, 0.3333, 0.245], ["La", 0.7166, 0.5647, 0.9425], ["La", 0.8268, 0.3098, 0.6925], ["O", 0.1989, 0.8352, 0.61], ["O", 0.9625, 0.7575, 0.8566], ["La", 0.5182, 0.8109, 0.9296], ["Mg", 0.7864, 0.7859, 0.7595], ["O", 0.9072, 0.148, 0.6816], ["O", 0.2321, 0.4722, 0.7788], ["La", 0.0955, 0.8773, 0.9305], ["La", 0.1843, 0.0102, 0.6368], ["La", 0.1202, 0.2327, 0.8821], ["O", 0.1996, 0.6703, 0.845], ["Mg", 0.2611, 0.6681, 0.7703], ["La", 0.5761, 0.9207, 0.7652], ["La", 0.7827, 0.7755, 0.6291], ["O", 0.6855, 0.7749, 0.6719], ["N", 0.4218, 0.0945, 0.6601], ["O", 0.8505, 0.6263, 0.6062], ["La", 0.4317, 0.8478, 0.6299], ["O", 0.3573, 0.3162, 0.8971], ["O", 0.2028, 0.3656, 0.7204], ["O", 0.11, 0.0055, 0.8235], ["O", 0.1514, 0.1728, 0.7775], ["O", 0.1358, 0.7113, 0.9097], ["La", 0.168, 0.0173, 0.7456], ["O", 0.5123, 0.9989, 0.9575], ["O", 0.7018, 0.2252, 0.8719], ["O", 0.5928, 0.6888, 0.7728], ["Mg", 0.2263, 0.6464, 0.8841], ["N", 0.9954, 0.6668, 0.9732], ["O", 0.5041, 0.4738, 0.9658], ["O", 0.9805, 0.4251, 0.7291], ["La", 0.4052, 0.4953, 0.7513], ["O", 0.1578, 0.3246, 0.608], ["N", 0.1748, 0.4531, 0.9012], ["N", 0.9768, 0.9933, 0.6129], ["O", 0.6919, 0.8336, 0.9613], ["N", 0.577, 0.3981, 0.849], ["Mg", 0.3747, 0.228, 0.6838], ["La", 0.1955, 0.586, 0.7033], ["La", 0.3306, 0.431, 0.9373], ["La", 0.7771, 0.9416, 0.705], ["La", 0.7247, 0.2404, 0.8209], ["N", 0.3142, 0.6364, 0.6123], ["N", 0.3723, 0.1523, 0.7228], ["O", 0.3458, 0.0331, 0.8507], ["La", 0.3131, 0.2257, 0.8137], ["N", 0.9641, 0.7581, 0.6608], ["O", 0.875, 0.7465, 0.9158], ["Mg", 0.8524, 0.0105, 0.9458], ["La", 0.3397, 0.4616, 0.6371], ["O", 0.3783, 0.8177, 0.7948], ["O", 0.5487, 0.6043, 0.9141], ["La", 0.6582, 0.5839, 0.8097], ["O", 0.1045, 0.0124, 0.8936], ["O", 0.3591, 0.169, 0.6067], ["O", 0.8122, 0.2208, 0.6068], ["La", 0.0572, 0.7471, 0.8148], ["Mg", 0.0104, 0.8322, 0.6989], ["La", 0.9642, 0.186, 0.6334], ["La", 0.5745, 0.2562, 0.7482], ["O", 0.0743, 0.5983, 0.7837], ["N", 0.8751, 0.7161, 0.7863], ["O", 0.3474, 0.7576, 0.6716], ["O", 0.8132, 0.4435, 0.9157], ["N", 0.7402, 0.9879, 0.909], ["Mg", 0.1407, 0.9481, 0.86], ["La", 0.7074, 0.2006, 0.9346], ["O", 0.5022, 0.4095, 0.6663], ["N", 0.2927, 0.605, 0.9589], ["O", 0.3767, 0.6944, 0.7381], ["O", 0.8239, 0.9812, 0.7624], ["Mg", 0.1023, 0.2083, 0.6941], ["La", 0.0598, 0.5152, 0.9366], ["O", 0.9329, 0.2452, 0.802], ["O", 0.6776, 0.0166, 0.8325], ["O", 0.207, 0.2213, 0.6621], ["La", 0.4328, 0.8706, 0.8397], ["N", 0.6325, 0.0582, 0.7214], ["La", 0.0051, 0.6041, 0.637], ["O", 0.652, 0.7099, 0.847], ["La", 0.4557, 0.5402, 0.8709], ["O", 0.5218, 0.4901, 0.6097], ["O", 0.7315, 0.4356, 0.7197], ["O", 0.5899, 0.1297, 0.7836], ["La", 0.4855, 0.2177, 0.8792], ["O", 0.2449, 0.3513, 0.8408], ["La", 0.1142, 0.462, 0.8207], ["La", 0.4043, 0.9588, 0.7003], ["O", 0.6402, 0.8572, 0.6088], ["O", 0.8269, 0.746, 0.7225], ["La", 0.9374, 0.6072, 0.7473], ["O", 0.0379, 0.0227, 0.7105], ["N", 0.8868, 0.2104, 0.9586], ["O", 0.0171, 0.9983, 0.9607], ["O", 0.777, 0.4297, 0.6586], ["La", 0.5674, 0.2972, 0.6327], ["La", 0.8176, 0.8479, 0.8818], ["La", 0.9112, 0.0242, 0.8117], ["O", 0.9055, 0.4729, 0.8316], ["La", 0.8387, 0.5208, 0.872], ["O", 0.6774, 0.3514, 0.9638], ["La", 0.0263, 0.2736, 0.7566], ["La", 0.7163, 0.5769, 0.6854], ["N", 0.1385, 0.7913, 0.7241], ["Mg", 0.7519, 0.0792, 0.8719], ["O", 0.4931, 0.3782, 0.7812], ["O", 0.0477, 0.4509, 0.6679], ["O", 0.9213, 0.0773, 0.8578], ["O", 0.4311, 0.7527, 0.881]]}, "structure_after_r2scan": {"lattice_angstrom": [[9.567, 5.524, 0.0], [-9.567, 5.524, 0.0], [0.0, 0.0, 49.179]], "sites_fractional": [["Ga", 0.0012, 0.4966, 0.5644], ["Ga", 0.1658, 0.8321, 0.5733], ["Ga", 0.9967, 0.0026, 0.5752], ["Ga", 0.1704, 0.3327, 0.5713], ["Ga", 0.3272, 0.6566, 0.5748], ["Ga", 0.3331, 0.1674, 0.5706], ["Ga", 0.5034, 0.5039, 0.5731], ["Ga", 0.6631, 0.8419, 0.5723], ["Ga", 0.4939, 0.9961, 0.5621], ["Ga", 0.6657, 0.3327, 0.563], ["Ga", 0.8368, 0.6662, 0.5713], ["Ga", 0.8299, 0.1705, 0.5724], ["N", 0.1659, 0.6664, 0.558], ["N", 0.3283, 0.9978, 0.5566], ["N", 0.1655, 0.1643, 0.558], ["N", 0.3363, 0.499, 0.5579], ["N", 0.4922, 0.8279, 0.5572], ["N", 0.501, 0.3366, 0.557], ["N", 0.6698, 0.6727, 0.5592], ["N", 0.8316, 0.0056, 0.5583], ["N", 0.6629, 0.1642, 0.5561], ["N", 0.834, 0.4979, 0.5561], ["N", 0.0017, 0.8357, 0.5588], ["N", 0.0011, 0.3307, 0.557], ["Ga", 0.1693, 0.6692, 0.518], ["Ga", 0.3298, 0.9995, 0.5171], ["Ga", 0.1649, 0.1655, 0.5187], ["Ga", 0.3337, 0.4999, 0.5187], ["Ga", 0.4992, 0.8294, 0.5175], ["Ga", 0.4974, 0.3343, 0.5172], ["Ga", 0.6667, 0.6676, 0.5191], ["Ga", 0.834, 0.0002, 0.519], ["Ga", 0.6683, 0.1661, 0.516], ["Ga", 0.8345, 0.5023, 0.5161], ["Ga", 0.0009, 0.8352, 0.5192], ["Ga", 0.001, 0.3314, 0.5174], ["N", 0.0, 0.5, 0.5047], ["N", 0.1667, 0.8333, 0.5047], ["N", 0.0, 0.0, 0.5047], ["N", 0.1667, 0.3333, 0.5047], ["N", 0.3333, 0.6667, 0.5047], ["N", 0.3333, 0.1667, 0.5047], ["N", 0.5, 0.5, 0.5047], ["N", 0.6667, 0.8333, 0.5047], ["N", 0.5, 0.0, 0.5047], ["N", 0.6667, 0.3333, 0.5047], ["N", 0.8333, 0.6667, 0.5047], ["N", 0.8333, 0.1667, 0.5047], ["Ga", 0.0, 0.5, 0.4649], ["Ga", 0.1667, 0.8333, 0.4649], ["Ga", 0.0, 0.0, 0.4649], ["Ga", 0.1667, 0.3333, 0.4649], ["Ga", 0.3333, 0.6667, 0.4649], ["Ga", 0.3333, 0.1667, 0.4649], ["Ga", 0.5, 0.5, 0.4649], ["Ga", 0.6667, 0.8333, 0.4649], ["Ga", 0.5, 0.0, 0.4649], ["Ga", 0.6667, 0.3333, 0.4649], ["Ga", 0.8333, 0.6667, 0.4649], ["Ga", 0.8333, 0.1667, 0.4649], ["N", 0.1667, 0.6667, 0.4519], ["N", 0.3333, 1.0, 0.4519], ["N", 0.1667, 0.1667, 0.4519], ["N", 0.3333, 0.5, 0.4519], ["N", 0.5, 0.8333, 0.4519], ["N", 0.5, 0.3333, 0.4519], ["N", 0.6667, 0.6667, 0.4519], ["N", 0.8333, 1.0, 0.4519], ["N", 0.6667, 0.1667, 0.4519], ["N", 0.8333, 0.5, 0.4519], ["N", 0.0, 0.8333, 0.4519], ["N", 1.0, 0.3333, 0.4519], ["Ga", 0.1667, 0.6667, 0.4121], ["Ga", 0.3333, 1.0, 0.4121], ["Ga", 0.1667, 0.1667, 0.4121], ["Ga", 0.3333, 0.5, 0.4121], ["Ga", 0.5, 0.8333, 0.4121], ["Ga", 0.5, 0.3333, 0.4121], ["Ga", 0.6667, 0.6667, 0.4121], ["Ga", 0.8333, 1.0, 0.4121], ["Ga", 0.6667, 0.1667, 0.4121], ["Ga", 0.8333, 0.5, 0.4121], ["Ga", 0.0, 0.8333, 0.4121], ["Ga", 1.0, 0.3333, 0.4121], ["N", 0.0, 0.5, 0.3991], ["N", 0.1667, 0.8333, 0.3991], ["N", 0.0, 0.0, 0.3991], ["N", 0.1667, 0.3333, 0.3991], ["N", 0.3333, 0.6667, 0.3991], ["N", 0.3333, 0.1667, 0.3991], ["N", 0.5, 0.5, 0.3991], ["N", 0.6667, 0.8333, 0.3991], ["N", 0.5, 0.0, 0.3991], ["N", 0.6667, 0.3333, 0.3991], ["N", 0.8333, 0.6667, 0.3991], ["N", 0.8333, 0.1667, 0.3991], ["Ga", 0.0, 0.5, 0.3593], ["Ga", 0.1667, 0.8333, 0.3593], ["Ga", 0.0, 0.0, 0.3593], ["Ga", 0.1667, 0.3333, 0.3593], ["Ga", 0.3333, 0.6667, 0.3593], ["Ga", 0.3333, 0.1667, 0.3593], ["Ga", 0.5, 0.5, 0.3593], ["Ga", 0.6667, 0.8333, 0.3593], ["Ga", 0.5, 0.0, 0.3593], ["Ga", 0.6667, 0.3333, 0.3593], ["Ga", 0.8333, 0.6667, 0.3593], ["Ga", 0.8333, 0.1667, 0.3593], ["N", 0.1667, 0.6667, 0.3463], ["N", 0.3333, 1.0, 0.3463], ["N", 0.1667, 0.1667, 0.3463], ["N", 0.3333, 0.5, 0.3463], ["N", 0.5, 0.8333, 0.3463], ["N", 0.5, 0.3333, 0.3463], ["N", 0.6667, 0.6667, 0.3463], ["N", 0.8333, 1.0, 0.3463], ["N", 0.6667, 0.1667, 0.3463], ["N", 0.8333, 0.5, 0.3463], ["N", 0.0, 0.8333, 0.3463], ["N", 1.0, 0.3333, 0.3463], ["H", 0.3333, 1.0, 0.3255], ["H", 0.1667, 0.1667, 0.3255], ["H", 0.3333, 0.5, 0.3255], ["H", 0.5, 0.8333, 0.3255], ["H", 0.6667, 0.6667, 0.3255], ["H", 0.6667, 0.1667, 0.3255], ["H", 0.8333, 0.5, 0.3255], ["H", 0.0, 0.8333, 0.3255], ["H", 1.0, 0.3333, 0.3255], ["Ga", 0.0033, 0.525, 0.0021], ["Ga", 0.1511, 0.8185, 1.0], ["Ga", 0.0054, 0.0071, 0.9975], ["Ga", 0.179, 0.3727, 0.9976], ["Ga", 0.3303, 0.6552, 0.9989], ["Ga", 0.3339, 0.1695, 0.006], ["Ga", 0.507, 0.4983, 0.0023], ["Ga", 0.6754, 0.8348, 0.9977], ["Ga", 0.5039, 0.9967, 0.9956], ["Ga", 0.6724, 0.333, 0.001], ["Ga", 0.8582, 0.6742, 0.0013], ["Ga", 0.8456, 0.1788, 0.9961], ["N", 0.1788, 0.6744, 0.0154], ["N", 0.3305, 0.9961, 0.0094], ["N", 0.1703, 0.1829, 0.01], ["N", 0.3481, 0.5055, 0.0159], ["N", 0.5012, 0.829, 0.0102], ["N", 0.5047, 0.329, 0.0148], ["N", 0.6802, 0.6691, 0.0115], ["N", 0.8393, 0.0073, 0.0115], ["N", 0.6686, 0.1621, 0.0116], ["N", 0.8303, 0.4995, 0.016], ["N", 0.0075, 0.8489, 0.0151], ["N", 0.005, 0.3503, 0.0121], ["Ga", 0.1686, 0.6673, 0.0538], ["Ga", 0.3333, 0.997, 0.052], ["Ga", 0.1644, 0.1691, 0.052], ["Ga", 0.3342, 0.5004, 0.0539], ["Ga", 0.4998, 0.832, 0.051], ["Ga", 0.5023, 0.3343, 0.054], ["Ga", 0.6695, 0.6682, 0.0519], ["Ga", 0.8341, 0.0014, 0.0513], ["Ga", 0.6673, 0.1652, 0.0514], ["Ga", 0.8327, 0.4996, 0.0542], ["Ga", 0.0007, 0.8357, 0.0536], ["Ga", 0.0, 0.3351, 0.0519], ["N", 0.0, 0.5, 0.0658], ["N", 0.1667, 0.8333, 0.0658], ["N", 0.0, 0.0, 0.0658], ["N", 0.1667, 0.3333, 0.0658], ["N", 0.3333, 0.6667, 0.0658], ["N", 0.3333, 0.1667, 0.0658], ["N", 0.5, 0.5, 0.0658], ["N", 0.6667, 0.8333, 0.0658], ["N", 0.5, 0.0, 0.0658], ["N", 0.6667, 0.3333, 0.0658], ["N", 0.8333, 0.6667, 0.0658], ["N", 0.8333, 0.1667, 0.0658], ["Ga", 0.0, 0.5, 0.1056], ["Ga", 0.1667, 0.8333, 0.1056], ["Ga", 0.0, 0.0, 0.1056], ["Ga", 0.1667, 0.3333, 0.1056], ["Ga", 0.3333, 0.6667, 0.1056], ["Ga", 0.3333, 0.1667, 0.1056], ["Ga", 0.5, 0.5, 0.1056], ["Ga", 0.6667, 0.8333, 0.1056], ["Ga", 0.5, 0.0, 0.1056], ["Ga", 0.6667, 0.3333, 0.1056], ["Ga", 0.8333, 0.6667, 0.1056], ["Ga", 0.8333, 0.1667, 0.1056], ["N", 0.1667, 0.6667, 0.1186], ["N", 0.3333, 1.0, 0.1186], ["N", 0.1667, 0.1667, 0.1186], ["N", 0.3333, 0.5, 0.1186], ["N", 0.5, 0.8333, 0.1186], ["N", 0.5, 0.3333, 0.1186], ["N", 0.6667, 0.6667, 0.1186], ["N", 0.8333, 1.0, 0.1186], ["N", 0.6667, 0.1667, 0.1186], ["N", 0.8333, 0.5, 0.1186], ["N", 0.0, 0.8333, 0.1186], ["N", 1.0, 0.3333, 0.1186], ["Ga", 0.1667, 0.6667, 0.1584], ["Ga", 0.3333, 1.0, 0.1584], ["Ga", 0.1667, 0.1667, 0.1584], ["Ga", 0.3333, 0.5, 0.1584], ["Ga", 0.5, 0.8333, 0.1584], ["Ga", 0.5, 0.3333, 0.1584], ["Ga", 0.6667, 0.6667, 0.1584], ["Ga", 0.8333, 1.0, 0.1584], ["Ga", 0.6667, 0.1667, 0.1584], ["Ga", 0.8333, 0.5, 0.1584], ["Ga", 0.0, 0.8333, 0.1584], ["Ga", 1.0, 0.3333, 0.1584], ["N", 0.0, 0.5, 0.1714], ["N", 0.1667, 0.8333, 0.1714], ["N", 0.0, 0.0, 0.1714], ["N", 0.1667, 0.3333, 0.1714], ["N", 0.3333, 0.6667, 0.1714], ["N", 0.3333, 0.1667, 0.1714], ["N", 0.5, 0.5, 0.1714], ["N", 0.6667, 0.8333, 0.1714], ["N", 0.5, 0.0, 0.1714], ["N", 0.6667, 0.3333, 0.1714], ["N", 0.8333, 0.6667, 0.1714], ["N", 0.8333, 0.1667, 0.1714], ["Ga", 0.0, 0.5, 0.2112], ["Ga", 0.1667, 0.8333, 0.2112], ["Ga", 0.0, 0.0, 0.2112], ["Ga", 0.1667, 0.3333, 0.2112], ["Ga", 0.3333, 0.6667, 0.2112], ["Ga", 0.3333, 0.1667, 0.2112], ["Ga", 0.5, 0.5, 0.2112], ["Ga", 0.6667, 0.8333, 0.2112], ["Ga", 0.5, 0.0, 0.2112], ["Ga", 0.6667, 0.3333, 0.2112], ["Ga", 0.8333, 0.6667, 0.2112], ["Ga", 0.8333, 0.1667, 0.2112], ["N", 0.1667, 0.6667, 0.2243], ["N", 0.3333, 1.0, 0.2243], ["N", 0.1667, 0.1667, 0.2243], ["N", 0.3333, 0.5, 0.2243], ["N", 0.5, 0.8333, 0.2243], ["N", 0.5, 0.3333, 0.2243], ["N", 0.6667, 0.6667, 0.2243], ["N", 0.8333, 1.0, 0.2243], ["N", 0.6667, 0.1667, 0.2243], ["N", 0.8333, 0.5, 0.2243], ["N", 0.0, 0.8333, 0.2243], ["N", 1.0, 0.3333, 0.2243], ["H", 0.3333, 1.0, 0.245], ["H", 0.1667, 0.1667, 0.245], ["H", 0.3333, 0.5, 0.245], ["H", 0.5, 0.8333, 0.245], ["H", 0.6667, 0.6667, 0.245], ["H", 0.6667, 0.1667, 0.245], ["H", 0.8333, 0.5, 0.245], ["H", 0.0, 0.8333, 0.245], ["H", 1.0, 0.3333, 0.245], ["La", 0.7035, 0.5481, 0.9408], ["La", 0.8252, 0.3177, 0.6928], ["O", 0.1946, 0.8368, 0.61], ["O", 0.9846, 0.7757, 0.8578], ["La", 0.5311, 0.806, 0.9264], ["Mg", 0.7927, 0.8044, 0.76], ["O", 0.9085, 0.1567, 0.6821], ["O", 0.2393, 0.4807, 0.7774], ["La", 0.0783, 0.8493, 0.9308], ["La", 0.187, 0.016, 0.6375], ["La", 0.1215, 0.2242, 0.8789], ["O", 0.1478, 0.6249, 0.8511], ["Mg", 0.261, 0.6756, 0.7698], ["La", 0.5762, 0.9317, 0.7688], ["La", 0.7881, 0.7891, 0.6303], ["O", 0.6841, 0.7868, 0.6719], ["N", 0.4258, 0.1041, 0.6607], ["O", 0.8476, 0.6318, 0.6069], ["La", 0.433, 0.856, 0.6308], ["O", 0.3598, 0.3046, 0.8949], ["O", 0.2113, 0.3795, 0.7192], ["O", 0.1532, 0.034, 0.8279], ["O", 0.1356, 0.1662, 0.7786], ["O", 0.095, 0.6584, 0.9103], ["La", 0.169, 0.0187, 0.747], ["O", 0.5071, 0.989, 0.9577], ["O", 0.7515, 0.2579, 0.8669], ["O", 0.6046, 0.7033, 0.7752], ["Mg", 0.2135, 0.6113, 0.8875], ["N", 0.0004, 0.6699, 0.9734], ["O", 0.4927, 0.4552, 0.9664], ["O", 0.9852, 0.4373, 0.7282], ["La", 0.4259, 0.522, 0.7515], ["O", 0.1649, 0.3307, 0.6081], ["N", 0.1556, 0.4209, 0.9058], ["N", 0.9809, 0.004, 0.613], ["O", 0.6929, 0.8317, 0.9607], ["N", 0.5379, 0.3732, 0.842], ["Mg", 0.3752, 0.2346, 0.6848], ["La", 0.1977, 0.5865, 0.7033], ["La", 0.3268, 0.4052, 0.935], ["La", 0.773, 0.9536, 0.7066], ["La", 0.7276, 0.2519, 0.8191], ["N", 0.3197, 0.6453, 0.612], ["N", 0.373, 0.1521, 0.723], ["O", 0.3608, 0.0079, 0.8643], ["La", 0.3365, 0.2539, 0.8124], ["N", 0.9677, 0.7759, 0.6607], ["O", 0.8673, 0.7243, 0.9132], ["Mg", 0.8538, 0.0098, 0.945], ["La", 0.3399, 0.4724, 0.6384], ["O", 0.3578, 0.8068, 0.7989], ["O", 0.5352, 0.5912, 0.915], ["La", 0.689, 0.583, 0.8105], ["O", 0.0871, 0.0037, 0.8958], ["O", 0.3656, 0.1633, 0.6062], ["O", 0.8195, 0.2314, 0.6063], ["La", 0.0735, 0.7617, 0.8148], ["Mg", 0.0086, 0.8456, 0.6996], ["La", 0.9703, 0.198, 0.6343], ["La", 0.5765, 0.261, 0.7473], ["O", 0.0729, 0.603, 0.7828], ["N", 0.9179, 0.7832, 0.7871], ["O", 0.3424, 0.761, 0.6709], ["O", 0.7347, 0.4101, 0.9098], ["N", 0.7312, 0.9871, 0.9074], ["Mg", 0.1639, 0.9595, 0.8638], ["La", 0.6922, 0.185, 0.9348], ["O", 0.4993, 0.4184, 0.6672], ["N", 0.2417, 0.5324, 0.9673], ["O", 0.3907, 0.7208, 0.7391], ["O", 0.8199, 0.9948, 0.7608], ["Mg", 0.1047, 0.2154, 0.6944], ["La", 0.0371, 0.4664, 0.9406], ["O", 0.9326, 0.2562, 0.8001], ["O", 0.6522, 0.0156, 0.8335], ["O", 0.2053, 0.2234, 0.662], ["La", 0.427, 0.8605, 0.8434], ["N", 0.6361, 0.0767, 0.7221], ["La", 0.0069, 0.6156, 0.6385], ["O", 0.6633, 0.6954, 0.8475], ["La", 0.4595, 0.5289, 0.8688], ["O", 0.5148, 0.4886, 0.6098], ["O", 0.7346, 0.4472, 0.7193], ["O", 0.5679, 0.1301, 0.7846], ["La", 0.5233, 0.2411, 0.8784], ["O", 0.2493, 0.3715, 0.8404], ["La", 0.1151, 0.464, 0.8177], ["La", 0.4071, 0.9656, 0.7012], ["O", 0.6434, 0.8681, 0.6084], ["O", 0.822, 0.7534, 0.7229], ["La", 0.9397, 0.6187, 0.7473], ["O", 0.0372, 0.0348, 0.7129], ["N", 0.8776, 0.2013, 0.9582], ["O", 0.0125, 0.9872, 0.9602], ["O", 0.7793, 0.4427, 0.6589], ["La", 0.5659, 0.304, 0.6339], ["La", 0.8328, 0.8495, 0.8792], ["La", 0.9451, 0.0259, 0.808], ["O", 0.8666, 0.5085, 0.8258], ["La", 0.9037, 0.546, 0.8742], ["O", 0.6987, 0.3539, 0.9644], ["La", 0.0275, 0.2777, 0.7549], ["La", 0.7147, 0.5868, 0.6859], ["N", 0.1332, 0.7956, 0.7244], ["Mg", 0.7585, 0.0846, 0.8688], ["O", 0.5109, 0.3998, 0.7787], ["O", 0.054, 0.4568, 0.6666], ["O", 0.9197, 0.0698, 0.8549], ["O", 0.4149, 0.7227, 0.882]]}, "definitions": "The barrier for holes is the channel's valence edge less the insulator's, and that for electrons is the insulator's conduction edge less the channel's. By our own rule, the glass's valence edge passes over one filled level for every 20 anions, which in oxides usually puts it 0.2 to 0.7 eV under the highest, and with nitrogen can put it further. Its conduction edge passes over up to as many empty levels that are spread over fewer than ten atoms.", "run_times": ["r²SCAN and HSE06 on the channel's crystal (4 atoms): 11 s on 16 vCPUs (Intel Xeon).", "melt, quench and vibrations of the glass with PET-MAD, 6 runs (91 atoms): 867 to 961 s each on 4 vCPUs (Intel Xeon).", "r²SCAN relaxation of the glass in the DFT code, 6 runs (91 atoms): 264 to 582 s each on 16 vCPUs (Intel Xeon).", "levels of the glass in the DFT code, once with HSE06 and twice with dielectric-dependent PBE0, 6 runs (91 atoms): 442 to 531 s each on 16 vCPUs (Intel Xeon).", "melt and quench of the insulator on the channel with PET-MAD, 10 runs (278 atoms): 821 to 1,419 s each on 16 vCPUs (AMD EPYC, Intel Xeon).", "r²SCAN relaxation of the stack in the DFT code, 10 runs (368 atoms): 492 to 2,160 s each on 16 vCPUs (Intel Xeon)."]}